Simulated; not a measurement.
{"formula": "MnS", "space_group": "F-43m", "property": "the optical frequencies, with the atoms that move in each", "method": {"name": "lattice dynamics at Γ, starting from the crystal as relaxed in revPBE", "program": "our DFT code", "run_in": "revPBE", "as_run": ["Our DFT code calculated the vibrations at Γ by perturbation theory in revPBE, for the relaxed crystal, in its magnetic order and averaged over that order's domains."], "in_general": "The harmonic frequencies at the zone centre of the primitive cell are calculated in the ground state's own method and magnetic order, for a metal or an insulator. They leave out the longitudinal shift, anharmonicity and the rest of the zone, so they can't show that a crystal is stable. Against 15 or more crystals' measurements, r²SCAN's and HSE06's highest frequency was typically 2 or 3% off, more if soft. Our DFT code gives the force constants, or VASP the forces on displaced atoms, from which our own scripts take them. The scripts impose the crystal's symmetry and the acoustic sum rule, and find the modes."}, "notes": ["Our DFT code calculated the vibrations at Γ by perturbation theory in revPBE, for the relaxed crystal, in its magnetic order and averaged over that order's domains."], "structure": {"cell": {"a": 5.553}, "sites": [["Mn", "4a", 0, 0, 0], ["S", "4c", 0.25, 0.25, 0.25]], "relaxed_in": "revPBE", "starting_structure": "a measured one from the Crystallography Open Database"}, "values": {"lowest_optical_vibration_at_Γ_in_cm⁻¹": 269, "highest_vibration_at_Γ_without_the_longitudinal_shift_in_cm⁻¹": 269}, "notes_on_the_results": {"notes": ["Optical vibrations at Γ in cm⁻¹: 269 (×3). Its kinetic energy is 63% S and 37% Mn. In a polar crystal these are the transverse frequencies.", "Each element's frequency in cm⁻¹, if one of its atoms moved in every primitive cell, all in step, with the other atoms held, as a root mean square over sites and directions: Mn 163 and S 214. That leaves out the forces between an atom and its own copies, the nearest 3.9 Å away, so an atom that moved alone could be far faster. The root mean square of all the frequencies at Γ, with the three acoustic ones as zero, is 190 cm⁻¹."]}, "run_times": {"this_calculation": ["Our DFT code, revPBE DFPT Γ-point phonons with their ground state (8 atoms, 5×5×5 k-mesh, spin-polarised): 1.9 min on 16 vCPUs (Intel Xeon)."]}}